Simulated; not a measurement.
{"material": "amorphous Hf₀.₅Ti₀.₅O₁.₂₂N₀.₅₂ on Si", "family": "amorphous insulators on silicon, germanium and other cubic channels", "design": {"channel": "Si", "host": "Hf", "guest": "Ti", "share": 0.5, "nitrogen": 0.3}, "what": "one periodic stack of amorphous Hf₀.₅Ti₀.₅O₁.₂₂N₀.₅₂ and Si(001), with two interfaces", "formula": "Hf21Ti21N26O61Si88", "method": "A stack is periodic, with two abrupt interfaces on Si(001), and has no native oxide, interlayer, hydrogen or fixed charge. The insulator has just enough extra anions to take the electrons of the faces' cut bonds. The insulator was melted and quenched between the faces by the learned potential PET-MAD, with every mass set to 25 u, under restraints that keep the channel whole, its back bonds free of anions, the anions apart and the film unpolarised. Then r²SCAN relaxed it for up to about eight steps at one k-point, with the channel's inner planes held, and lined up the two sides by the potentials at their atoms. The insulator's edges are medians over 6 cells of the glass alone, which PET-MAD quenched and r²SCAN relaxed. They are from PBE0 with 1/ε∞ of exact exchange, in one snapshot of PET-MAD's zero-point and 300 K vibrations. The channel's edges are HSE06's at r²SCAN's lattice, with the valence edge raised as spin–orbit coupling raises r²SCAN's. The code is our DFT code, but for the channel's lattice and spin–orbit shift and the glass's ε∞, which are VASP's.", "check_against_measurements": {"summary": "This method failed its check, against internal photoemission from one group on 12 channels and photoemission from seven groups on silicon. Between channels, a change in the insulator's conduction edge over the channel's valence edge was 0.68 eV off (root mean square), where 0.5 was allowed and predicting no change gives 0.70. A change of insulator was 0.69 eV off for electrons, against 0.64, and 0.87 for holes, against 0.92. Without silica, both were about twice as far off as predicting no change. Against internal photoemission, the conduction edges of insulators other than silica lay 0.5 eV too low on silicon, on average, and 0.5 eV too high on germanium. Barriers for holes were 0.7 eV too high on average, and Al₂O₃'s and HfO₂'s on silicon 0.9 to 2.3 eV too high. Nine of the alloy channels weren't compared, SiGe among them. The channel's gap, which the barrier for electrons subtracts, is unchecked, as are the density, the permittivity and the bonds.", "properties": {}}, "caveats": ["The potential feels no long-range field, and it sets where the ions near the interface end up, and so the interface's dipole. Melting eight pairs again in r²SCAN moved their mean barriers by up to 0.7 eV, and the standard errors leave that out.", "A stack has a gap if r²SCAN gives it over 0.3 eV at its one k-point. The others are averaged in, and the mean is unsound if they are the majority.", "By our own rule, a cell is partly crystallised if its cations' strongest Bragg peak is over half a perfect crystal's. Glassy ones have 0.15 to 0.4 of it, and some lie between.", "The hybrid's gaps of these glasses can miss those of real films by about 2 eV either way. Silica's is 9.9 eV against a measured 8.9 (Afanas'ev and Stesmans, 2000)."], "against_photoemission": "This very pair wasn't compared. In the check's Al₂Hf₂O₇ on Si, the insulator's conduction edge over the channel's valence edge is 0.76 eV below one group's measured value, and the barrier for holes is 1.77 eV above one group's measured value. In the check's HfO₂ on Si, the insulator's conduction edge over the channel's valence edge is 0.65 eV below the median of 3 series of measurements (whose values span 0.1 eV), and the barrier for holes is 1.12 eV above the median of 6 series of measurements (whose values span 0.6 eV). In the check's Hf₀.₇Si₀.₃O₂ on Si, the insulator's conduction edge over the channel's valence edge is 0.37 eV below the median of 2 series of measurements (whose values span 0.5 eV), and the barrier for holes is 1.20 eV above the median of 2 series of measurements (whose values span 0.6 eV). In the check's Hf₀.₉Si₀.₁O₂ on Si, the insulator's conduction edge over the channel's valence edge is 0.25 eV below one group's measured value, and the barrier for holes is 0.63 eV above one group's measured value. In the check's TiO₂ on Si, the barrier for holes is 1.13 eV above one group's measured value. Nitrogen moves the valence edge, and this design may miss by another amount.", "this_stack": {"electron_barrier_ev": null, "hole_barrier_ev": null, "r2scan_gap_at_one_k_point_ev": 0.025}, "mean_of_all_stacks": {"electron_barrier_ev": null, "hole_barrier_ev": null, "percent_with_a_gap": 40.0}, "partly_crystallised": false, "strongest_bragg_peak_of_the_cations": 0.274, "mean_atom_of_the_channel_faces": {"bonds_to_insulator_anions": 2.0, "bonds_to_insulator_cations": 0.0, "bonds_along_the_face": 0.0, "share_with_under_four_bonds": 0.0}, "largest_force_left_ev_angstrom": 0.528, "quench_ps": 13.8, "structure_from_learned_potential": {"lattice_angstrom": [[10.88, 0.0, 0.0], [0.0, 10.88, 0.0], [0.0, 0.0, 29.506]], "sites_fractional": [["Si", 0.0314, 0.0044, 0.466], ["Si", 0.2373, 0.2131, 0.4608], ["Si", 0.9933, 0.4631, 0.4609], ["Si", 0.2799, 0.7782, 0.4605], ["Si", 0.4938, 0.9834, 0.4602], ["Si", 0.7738, 0.2637, 0.4706], ["Si", 0.5084, 0.525, 0.4626], ["Si", 0.7262, 0.7272, 0.4575], ["Si", 0.1341, 0.3624, 0.4148], ["Si", 0.3791, 0.1162, 0.413], ["Si", 0.1307, 0.8739, 0.4145], ["Si", 0.3745, 0.6278, 0.4138], ["Si", 0.6233, 0.3698, 0.4219], ["Si", 0.8746, 0.1148, 0.4226], ["Si", 0.6259, 0.8723, 0.4122], ["Si", 0.8823, 0.6186, 0.4184], ["Si", 0.9964, 0.2429, 0.371], ["Si", 0.2502, 0.9987, 0.3673], ["Si", 0.9996, 0.7484, 0.3706], ["Si", 0.25, 0.498, 0.3695], ["Si", 0.501, 0.252, 0.3709], ["Si", 0.7538, 0.0006, 0.3704], ["Si", 0.4994, 0.7492, 0.3672], ["Si", 0.7483, 0.4965, 0.3718], ["Si", 0.125, 0.125, 0.3226], ["Si", 0.375, 0.375, 0.3226], ["Si", 0.125, 0.625, 0.3226], ["Si", 0.375, 0.875, 0.3226], ["Si", 0.625, 0.125, 0.3226], ["Si", 0.875, 0.375, 0.3226], ["Si", 0.625, 0.625, 0.3226], ["Si", 0.875, 0.875, 0.3226], ["Si", 0.0, 0.0, 0.2765], ["Si", 0.25, 0.25, 0.2765], ["Si", 0.0, 0.5, 0.2765], ["Si", 0.25, 0.75, 0.2765], ["Si", 0.5, 0.0, 0.2765], ["Si", 0.75, 0.25, 0.2765], ["Si", 0.5, 0.5, 0.2765], ["Si", 0.75, 0.75, 0.2765], ["Si", 0.125, 0.375, 0.2305], ["Si", 0.375, 0.125, 0.2305], ["Si", 0.125, 0.875, 0.2305], ["Si", 0.375, 0.625, 0.2305], ["Si", 0.625, 0.375, 0.2305], ["Si", 0.875, 0.125, 0.2305], ["Si", 0.625, 0.875, 0.2305], ["Si", 0.875, 0.625, 0.2305], ["Si", 0.0, 0.25, 0.1844], ["Si", 0.25, 0.0, 0.1844], ["Si", 0.0, 0.75, 0.1844], ["Si", 0.25, 0.5, 0.1844], ["Si", 0.5, 0.25, 0.1844], ["Si", 0.75, 0.0, 0.1844], ["Si", 0.5, 0.75, 0.1844], ["Si", 0.75, 0.5, 0.1844], ["Si", 0.125, 0.125, 0.1383], ["Si", 0.375, 0.375, 0.1383], ["Si", 0.125, 0.625, 0.1383], ["Si", 0.375, 0.875, 0.1383], ["Si", 0.625, 0.125, 0.1383], ["Si", 0.875, 0.375, 0.1383], ["Si", 0.625, 0.625, 0.1383], ["Si", 0.875, 0.875, 0.1383], ["Si", 0.9906, 0.0068, 0.091], ["Si", 0.2486, 0.2519, 0.0891], ["Si", 0.9977, 0.4966, 0.0903], ["Si", 0.2434, 0.7594, 0.0931], ["Si", 0.4901, 0.0069, 0.0903], ["Si", 0.7466, 0.2578, 0.0913], ["Si", 0.4984, 0.5006, 0.0928], ["Si", 0.7443, 0.7592, 0.0915], ["Si", 0.1223, 0.3722, 0.0407], ["Si", 0.368, 0.1285, 0.0386], ["Si", 0.1134, 0.8799, 0.0456], ["Si", 0.3754, 0.6355, 0.0512], ["Si", 0.6192, 0.3794, 0.0442], ["Si", 0.8687, 0.1373, 0.0436], ["Si", 0.6181, 0.889, 0.0444], ["Si", 0.8649, 0.6261, 0.0478], ["Si", 0.0102, 0.2296, 0.9907], ["Si", 0.214, 0.0149, 0.9953], ["Si", 0.0113, 0.7248, 0.003], ["Si", 0.2371, 0.5325, 0.0055], ["Si", 0.5181, 0.2411, 0.9934], ["Si", 0.7177, 0.0408, 0.9978], ["Si", 0.509, 0.7406, 0.002], ["Si", 0.7181, 0.533, 0.9996], ["O", 0.5022, 0.8958, 0.695], ["O", 0.5793, 0.7441, 0.7924], ["N", 0.3547, 0.4932, 0.6022], ["O", 0.3075, 0.5129, 0.9575], ["Hf", 0.9704, 0.9548, 0.8153], ["O", 0.5493, 0.6722, 0.657], ["O", 0.3153, 0.616, 0.6884], ["N", 0.4139, 0.2276, 0.7635], ["N", 0.8689, 0.7986, 0.778], ["O", 0.2148, 0.2663, 0.9215], ["O", 0.4179, 0.7074, 0.8723], ["Ti", 0.6737, 0.4344, 0.8131], ["Ti", 0.7545, 0.1453, 0.7359], ["O", 0.9581, 0.3099, 0.8446], ["Hf", 0.2085, 0.0797, 0.6218], ["N", 0.7518, 0.7273, 0.5987], ["Hf", 0.6353, 0.1072, 0.5578], ["Ti", 0.7236, 0.3841, 0.5682], ["O", 0.151, 0.2946, 0.6804], ["Hf", 0.2406, 0.4352, 0.9028], ["O", 0.2227, 0.72, 0.6017], ["Hf", 0.5918, 0.2325, 0.9012], ["N", 0.785, 0.7225, 0.6957], ["O", 0.607, 0.1826, 0.6942], ["Hf", 0.7757, 0.9602, 0.895], ["O", 0.4674, 0.235, 0.8485], ["O", 0.4783, 0.3141, 0.9463], ["O", 0.046, 0.4743, 0.5128], ["O", 0.7614, 0.7753, 0.509], ["N", 0.6614, 0.0873, 0.8576], ["N", 0.0975, 0.709, 0.7083], ["O", 0.897, 0.8386, 0.8631], ["O", 0.1308, 0.1148, 0.4784], ["O", 0.3279, 0.6639, 0.7817], ["O", 0.086, 0.4521, 0.6204], ["O", 0.7892, 0.006, 0.5804], ["N", 0.6671, 0.9953, 0.7565], ["Hf", 0.8874, 0.4212, 0.9045], ["Ti", 0.5451, 0.1313, 0.8047], ["O", 0.1219, 0.0716, 0.8372], ["N", 0.6791, 0.2592, 0.7781], ["Ti", 0.4537, 0.5236, 0.657], ["O", 0.876, 0.0995, 0.7834], ["O", 0.1618, 0.7567, 0.8883], ["Hf", 0.075, 0.2004, 0.8865], ["N", 0.6119, 0.6353, 0.9785], ["O", 0.129, 0.6336, 0.9965], ["O", 0.2019, 0.0864, 0.7436], ["Ti", 0.3562, 0.3558, 0.8069], ["Ti", 0.4589, 0.6158, 0.8184], ["O", 0.7337, 0.9527, 0.6664], ["O", 0.0395, 0.1466, 0.6277], ["O", 0.8455, 0.191, 0.6808], ["O", 0.9966, 0.9009, 0.6071], ["Ti", 0.2169, 0.5903, 0.7466], ["Ti", 0.8029, 0.8753, 0.723], ["Hf", 0.9688, 0.5205, 0.57], ["Hf", 0.7649, 0.709, 0.8287], ["Hf", 0.0672, 0.3846, 0.7916], ["Hf", 0.9626, 0.3365, 0.6705], ["Ti", 0.3026, 0.8341, 0.9038], ["N", 0.1345, 0.8861, 0.7841], ["O", 0.4345, 0.9942, 0.7875], ["O", 0.9611, 0.7412, 0.9512], ["Hf", 0.4034, 0.3499, 0.5524], ["N", 0.9593, 0.2744, 0.9389], ["N", 0.8423, 0.4122, 0.613], ["O", 0.7845, 0.5475, 0.7863], ["Hf", 0.8716, 0.8478, 0.559], ["O", 0.0023, 0.9199, 0.512], ["N", 0.5136, 0.4572, 0.785], ["O", 0.3891, 0.8776, 0.4714], ["N", 0.9077, 0.0794, 0.8715], ["Hf", 0.8988, 0.029, 0.6421], ["Hf", 0.9187, 0.6397, 0.7376], ["Ti", 0.2827, 0.2396, 0.7202], ["O", 0.363, 0.4845, 0.8523], ["O", 0.6183, 0.629, 0.477], ["Ti", 0.6646, 0.647, 0.5534], ["O", 0.3429, 0.1238, 0.6703], ["Ti", 0.8121, 0.1876, 0.8365], ["O", 0.5176, 0.7405, 0.5678], ["O", 0.7924, 0.5216, 0.5362], ["N", 0.6253, 0.1418, 0.9676], ["O", 0.9776, 0.3246, 0.7403], ["Ti", 0.5389, 0.8865, 0.7581], ["O", 0.2718, 0.2533, 0.5962], ["N", 0.2348, 0.7365, 0.5143], ["O", 0.8656, 0.6033, 0.8708], ["O", 0.7859, 0.4785, 0.955], ["O", 0.6171, 0.5741, 0.8546], ["N", 0.9549, 0.9605, 0.7068], ["Ti", 0.2128, 0.7404, 0.6646], ["O", 0.6151, 0.4634, 0.6843], ["Ti", 0.1151, 0.9328, 0.7225], ["N", 0.0676, 0.511, 0.9017], ["Ti", 0.0147, 0.6742, 0.8977], ["O", 0.2563, 0.9424, 0.95], ["Hf", 0.7383, 0.5722, 0.6524], ["O", 0.0603, 0.5652, 0.7805], ["N", 0.7544, 0.2477, 0.5275], ["Ti", 0.2465, 0.9984, 0.8047], ["O", 0.7915, 0.9601, 0.9599], ["O", 0.8817, 0.3658, 0.4622], ["N", 0.3849, 0.3734, 0.6825], ["O", 0.9958, 0.7002, 0.561], ["O", 0.3178, 0.939, 0.8591], ["Hf", 0.5671, 0.6787, 0.9116], ["Hf", 0.3644, 0.6457, 0.5561], ["O", 0.8876, 0.5031, 0.6912], ["Ti", 0.1412, 0.8222, 0.5576], ["N", 0.535, 0.0075, 0.6133], ["Hf", 0.5397, 0.337, 0.7261], ["N", 0.2408, 0.4103, 0.7584], ["O", 0.6189, 0.5179, 0.594], ["O", 0.2208, 0.9673, 0.5706], ["O", 0.4501, 0.7864, 0.9518], ["N", 0.7241, 0.3393, 0.8684], ["O", 0.6719, 0.8028, 0.8828], ["N", 0.5629, 0.0448, 0.5042], ["N", 0.4393, 0.5075, 0.5146], ["O", 0.5581, 0.2792, 0.576], ["Hf", 0.6107, 0.8352, 0.6339], ["O", 0.214, 0.9142, 0.668], ["Ti", 0.5029, 0.0591, 0.6695], ["Ti", 0.2416, 0.3814, 0.6352], ["O", 0.1956, 0.3135, 0.8382], ["O", 0.3113, 0.2681, 0.5037], ["O", 0.1026, 0.1094, 0.9795]]}, "structure_after_r2scan": {"lattice_angstrom": [[10.88, 0.0, 0.0], [0.0, 10.88, 0.0], [0.0, 0.0, 29.506]], "sites_fractional": [["Si", 0.0365, 0.0128, 0.4651], ["Si", 0.2433, 0.2172, 0.46], ["Si", 0.9986, 0.4657, 0.4606], ["Si", 0.2854, 0.784, 0.4617], ["Si", 0.5004, 0.9866, 0.4595], ["Si", 0.7808, 0.2649, 0.4706], ["Si", 0.5136, 0.5283, 0.4629], ["Si", 0.7318, 0.7266, 0.4575], ["Si", 0.1383, 0.365, 0.4143], ["Si", 0.383, 0.1182, 0.4127], ["Si", 0.1335, 0.876, 0.4153], ["Si", 0.3765, 0.6301, 0.4149], ["Si", 0.6265, 0.3703, 0.4228], ["Si", 0.8788, 0.1176, 0.4218], ["Si", 0.6314, 0.8728, 0.4124], ["Si", 0.8862, 0.6195, 0.4181], ["Si", 0.9991, 0.2456, 0.3708], ["Si", 0.2525, 0.0003, 0.3676], ["Si", 0.0022, 0.7507, 0.3705], ["Si", 0.2527, 0.5009, 0.3694], ["Si", 0.5036, 0.2541, 0.3706], ["Si", 0.7562, 0.0024, 0.37], ["Si", 0.5014, 0.751, 0.3678], ["Si", 0.7498, 0.4974, 0.3721], ["Si", 0.125, 0.125, 0.3226], ["Si", 0.375, 0.375, 0.3226], ["Si", 0.125, 0.625, 0.3226], ["Si", 0.375, 0.875, 0.3226], ["Si", 0.625, 0.125, 0.3226], ["Si", 0.875, 0.375, 0.3226], ["Si", 0.625, 0.625, 0.3226], ["Si", 0.875, 0.875, 0.3226], ["Si", 0.0, 0.0, 0.2765], ["Si", 0.25, 0.25, 0.2765], ["Si", 0.0, 0.5, 0.2765], ["Si", 0.25, 0.75, 0.2765], ["Si", 0.5, 0.0, 0.2765], ["Si", 0.75, 0.25, 0.2765], ["Si", 0.5, 0.5, 0.2765], ["Si", 0.75, 0.75, 0.2765], ["Si", 0.125, 0.375, 0.2305], ["Si", 0.375, 0.125, 0.2305], ["Si", 0.125, 0.875, 0.2305], ["Si", 0.375, 0.625, 0.2305], ["Si", 0.625, 0.375, 0.2305], ["Si", 0.875, 0.125, 0.2305], ["Si", 0.625, 0.875, 0.2305], ["Si", 0.875, 0.625, 0.2305], ["Si", 0.0, 0.25, 0.1844], ["Si", 0.25, 0.0, 0.1844], ["Si", 0.0, 0.75, 0.1844], ["Si", 0.25, 0.5, 0.1844], ["Si", 0.5, 0.25, 0.1844], ["Si", 0.75, 0.0, 0.1844], ["Si", 0.5, 0.75, 0.1844], ["Si", 0.75, 0.5, 0.1844], ["Si", 0.125, 0.125, 0.1383], ["Si", 0.375, 0.375, 0.1383], ["Si", 0.125, 0.625, 0.1383], ["Si", 0.375, 0.875, 0.1383], ["Si", 0.625, 0.125, 0.1383], ["Si", 0.875, 0.375, 0.1383], ["Si", 0.625, 0.625, 0.1383], ["Si", 0.875, 0.875, 0.1383], ["Si", 0.9928, 0.004, 0.0917], ["Si", 0.2498, 0.2498, 0.0893], ["Si", 0.9988, 0.4953, 0.0904], ["Si", 0.2441, 0.7578, 0.0932], ["Si", 0.4902, 0.0055, 0.0904], ["Si", 0.7474, 0.256, 0.0917], ["Si", 0.4998, 0.4995, 0.093], ["Si", 0.7458, 0.7566, 0.0915], ["Si", 0.1238, 0.3689, 0.0409], ["Si", 0.3664, 0.1249, 0.0379], ["Si", 0.1136, 0.8768, 0.0454], ["Si", 0.3754, 0.6329, 0.0515], ["Si", 0.6198, 0.3767, 0.0441], ["Si", 0.8686, 0.1314, 0.0448], ["Si", 0.617, 0.8845, 0.0449], ["Si", 0.8659, 0.6229, 0.0471], ["Si", 0.0105, 0.2227, 0.9937], ["Si", 0.2124, 0.0094, 0.9947], ["Si", 0.0148, 0.7204, 0.003], ["Si", 0.2399, 0.5285, 0.0058], ["Si", 0.5193, 0.236, 0.9947], ["Si", 0.7193, 0.0332, 0.9998], ["Si", 0.5087, 0.7361, 0.0023], ["Si", 0.7193, 0.528, 0.9996], ["O", 0.5089, 0.8902, 0.6927], ["O", 0.5827, 0.7264, 0.7916], ["N", 0.3778, 0.4991, 0.6031], ["O", 0.3106, 0.5068, 0.9576], ["Hf", 0.9779, 0.9388, 0.8184], ["O", 0.5663, 0.6645, 0.6599], ["O", 0.317, 0.585, 0.6884], ["N", 0.4179, 0.2141, 0.7631], ["N", 0.8816, 0.7739, 0.7796], ["O", 0.2164, 0.2595, 0.9244], ["O", 0.419, 0.6944, 0.8717], ["Ti", 0.672, 0.422, 0.8169], ["Ti", 0.756, 0.1185, 0.7391], ["O", 0.967, 0.2881, 0.8493], ["Hf", 0.1966, 0.1246, 0.6145], ["N", 0.7661, 0.7242, 0.5991], ["Hf", 0.6421, 0.108, 0.5577], ["Ti", 0.7431, 0.3833, 0.568], ["O", 0.1541, 0.2969, 0.6738], ["Hf", 0.2449, 0.4253, 0.9037], ["O", 0.2427, 0.7334, 0.6035], ["Hf", 0.5954, 0.219, 0.9032], ["N", 0.811, 0.6981, 0.6966], ["O", 0.6004, 0.1569, 0.6959], ["Hf", 0.7744, 0.9433, 0.8975], ["O", 0.4711, 0.2239, 0.8496], ["O", 0.4813, 0.3063, 0.9465], ["O", 0.0555, 0.4818, 0.512], ["O", 0.7705, 0.774, 0.5089], ["N", 0.6645, 0.073, 0.8605], ["N", 0.0926, 0.6401, 0.7102], ["O", 0.8951, 0.8242, 0.8637], ["O", 0.1358, 0.122, 0.4789], ["O", 0.3296, 0.6497, 0.7807], ["O", 0.1169, 0.5014, 0.6182], ["O", 0.7918, 0.0008, 0.5817], ["N", 0.6803, 0.965, 0.7562], ["Hf", 0.8895, 0.4104, 0.9055], ["Ti", 0.5438, 0.1176, 0.8058], ["O", 0.1242, 0.0562, 0.842], ["N", 0.6802, 0.234, 0.7788], ["Ti", 0.471, 0.5177, 0.6586], ["O", 0.88, 0.0766, 0.786], ["O", 0.165, 0.7499, 0.8873], ["Hf", 0.075, 0.1783, 0.8956], ["N", 0.6111, 0.6303, 0.9799], ["O", 0.1334, 0.6304, 0.9957], ["O", 0.2116, 0.0832, 0.7476], ["Ti", 0.3653, 0.3354, 0.8094], ["Ti", 0.456, 0.6023, 0.8172], ["O", 0.749, 0.9252, 0.6673], ["O", 0.0187, 0.1586, 0.6266], ["O", 0.8415, 0.1717, 0.6845], ["O", 0.0066, 0.9022, 0.6066], ["Ti", 0.2124, 0.5622, 0.7504], ["Ti", 0.8278, 0.8499, 0.7235], ["Hf", 0.983, 0.5322, 0.5692], ["Hf", 0.7684, 0.6944, 0.8305], ["Hf", 0.075, 0.3522, 0.7956], ["Hf", 0.9604, 0.3108, 0.6743], ["Ti", 0.3071, 0.8242, 0.9048], ["N", 0.1455, 0.8788, 0.785], ["O", 0.445, 0.9788, 0.7875], ["O", 0.9657, 0.7351, 0.9507], ["Hf", 0.4125, 0.3547, 0.5511], ["N", 0.9566, 0.2675, 0.9424], ["N", 0.8654, 0.4116, 0.6126], ["O", 0.7862, 0.5262, 0.7896], ["Hf", 0.8819, 0.853, 0.5564], ["O", 0.0017, 0.9344, 0.5113], ["N", 0.5175, 0.4415, 0.7855], ["O", 0.3946, 0.8835, 0.4712], ["N", 0.9089, 0.0613, 0.875], ["Hf", 0.901, 0.0149, 0.644], ["Hf", 0.9212, 0.6036, 0.7425], ["Ti", 0.2896, 0.2467, 0.7192], ["O", 0.3652, 0.4723, 0.8517], ["O", 0.6251, 0.6292, 0.4775], ["Ti", 0.6807, 0.6456, 0.5546], ["O", 0.3174, 0.1054, 0.6648], ["Ti", 0.8144, 0.1677, 0.8397], ["O", 0.532, 0.742, 0.57], ["O", 0.8059, 0.5202, 0.5359], ["N", 0.6269, 0.1352, 0.9701], ["O", 0.9916, 0.2942, 0.7423], ["Ti", 0.544, 0.8684, 0.757], ["O", 0.266, 0.2825, 0.5916], ["N", 0.2458, 0.7486, 0.5169], ["O", 0.8721, 0.5901, 0.8714], ["O", 0.7827, 0.4743, 0.9535], ["O", 0.6193, 0.5572, 0.8562], ["N", 0.9734, 0.9426, 0.7049], ["Ti", 0.2025, 0.6974, 0.6672], ["O", 0.6224, 0.4472, 0.6838], ["Ti", 0.138, 0.938, 0.7254], ["N", 0.0724, 0.5003, 0.9037], ["Ti", 0.0205, 0.6626, 0.8982], ["O", 0.2554, 0.9339, 0.9498], ["Hf", 0.7514, 0.5585, 0.6541], ["O", 0.0655, 0.5326, 0.7883], ["N", 0.7654, 0.2454, 0.5277], ["Ti", 0.2521, 0.993, 0.8086], ["O", 0.7917, 0.9503, 0.9619], ["O", 0.8883, 0.368, 0.4642], ["N", 0.3945, 0.3587, 0.6819], ["O", 0.0102, 0.7103, 0.5595], ["O", 0.3308, 0.9324, 0.861], ["Hf", 0.5645, 0.662, 0.9123], ["Hf", 0.3768, 0.6525, 0.5571], ["O", 0.8742, 0.4667, 0.6975], ["Ti", 0.1561, 0.8299, 0.5625], ["N", 0.5418, 0.0062, 0.6135], ["Hf", 0.5504, 0.3189, 0.7266], ["N", 0.2428, 0.3862, 0.7586], ["O", 0.636, 0.5125, 0.5941], ["O", 0.2199, 0.9862, 0.5742], ["O", 0.4498, 0.7778, 0.9512], ["N", 0.7296, 0.3218, 0.8696], ["O", 0.6729, 0.7848, 0.8845], ["N", 0.5696, 0.0479, 0.504], ["N", 0.443, 0.5142, 0.5149], ["O", 0.5647, 0.2798, 0.5742], ["Hf", 0.6157, 0.8302, 0.6327], ["O", 0.2394, 0.8446, 0.6895], ["Ti", 0.4867, 0.0488, 0.6677], ["Ti", 0.2489, 0.4082, 0.6363], ["O", 0.2112, 0.293, 0.8397], ["O", 0.3225, 0.2707, 0.5021], ["O", 0.0996, 0.1021, 0.9758]]}, "definitions": "The barrier for holes is the channel's valence edge less the insulator's, and that for electrons is the insulator's conduction edge less the channel's. By our own rule, the glass's valence edge passes over one filled level for every 20 anions, which in oxides usually puts it 0.2 to 0.7 eV under the highest, and with nitrogen can put it further. Its conduction edge passes over up to as many empty levels that are spread over fewer than ten atoms.", "notes_on_the_results": {"why_null": "Most of this design's stacks have no gap, so charge can cross their interfaces and pin the line-up. The mean barriers are left null, as are those of each stack with no gap."}, "run_times": ["r²SCAN and HSE06 on the channel's crystal in our DFT code (8 atoms): 26 s on 16 vCPUs (Intel Xeon).", "melt, quench and vibrations of the glass with PET-MAD, 6 runs (104 atoms): 1,940 to 2,462 s each on 4 vCPUs (AMD EPYC).", "r²SCAN relaxation of the glass in our DFT code, 6 runs (104 atoms): 212 to 543 s each on 16 vCPUs (AMD EPYC, Intel Xeon).", "levels of the glass in our DFT code, once with HSE06 and twice with dielectric-dependent PBE0, 6 runs (104 atoms): 396 to 839 s each on 16 vCPUs (AMD EPYC, Intel Xeon).", "melt and quench of the insulator on the channel with PET-MAD, 10 runs (217 atoms): 717 to 1,630 s each on 16 vCPUs (AMD EPYC, Intel Xeon).", "r²SCAN relaxation of the stack in our DFT code, 10 runs (217 atoms): 202 to 380 s each on 16 vCPUs (Intel Xeon)."]}